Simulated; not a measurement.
{"formula": "CoGa2TeO6", "space_group": "C2/c", "property": "band gap", "method": {"name": "HSE06, without phonons or spin–orbit coupling, but for the values that name the coupling", "program": "dft", "known_error": "In our tests on 44 magnetic insulators of 3d metals, HSE06 missed the measured gap, mostly an edge of absorption, by 0.7 eV on average, and was usually too wide."}, "notes": ["Whether the gap is direct is judged in the zone of the magnetic cell, which is twice as large as the crystal's primitive cell and folds its bands.", "Excitations within a partly filled d shell can absorb light far below this gap.", "That is with the moments along c, and is only an estimate, since a magnet's band edges may be other states in the two methods.", "The remaining notes are on the crystal's structure and ground state.", "r²SCAN+U can choose the wrong magnetic order, or give one to a crystal that really has none."], "values": {"band_gap_eV": 4.04, "gap_type": "indirect", "least_direct_gap_eV": 4.13, "band_gap_with_spin_orbit_eV": 4.01, "sizes_of_the_largest_moments_within_atomic_spheres_μB": {"Co": 2.6}}, "structure": {"cell": {"a": 10.338, "b": 8.643, "c": 5.548, "beta": 103.12}, "sites": [["Co", "4e", 0, 0.0939, 0.25], ["Ga", "8f", 0.2115, 0.4024, 0.2643], ["Te", "4e", 0, 0.7185, 0.25], ["O", "8f", 0.1001, 0.1083, 0.6425], ["O", "8f", 0.1172, 0.2366, 0.1029], ["O", "8f", 0.1647, 0.4312, 0.558]], "relaxed_in": "r²SCAN+U (U = 2.3 eV on Co)", "starting_structure": "a calculated one from the Alexandria database"}, "ground_state": {"method": "r²SCAN+U", "program": "dft", "energy_above_hull_meV_per_atom": 59, "band_gap_eV": 3.18, "band_gap_with_spin_orbit_eV": 3.15, "magnetic_order": "antiferromagnetic"}, "notes_on_the_results": {"notes": ["The gap with spin–orbit coupling is HSE06's, less the 0.03 eV that the coupling takes from the gap in r²SCAN+U on this structure."]}, "run_times": {"this_property": ["HSE06 single point with band energies (40 atoms, 12 k-points, bands at 9 k-points, spin-polarised): 2.5 min on 16 vCPUs (AMD EPYC)."]}}